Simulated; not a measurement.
{"film": "amorphous In–Ga–Sn oxide (In:Ga:Sn = 4:1:1)", "defect": "an oxygen vacancy", "series": "Oxygen vacancies in amorphous In–Ga–Sn oxide (In:Ga:Sn = 4:1:1), from site to site", "method": "Plane-wave PAW DFT in our DFT code, at the one k-point (¼, ¼, ¼) and at the film's own fixed lattice. r²SCAN found the structures, with the middle of a smooth cutoff at 330 eV in the searches and then at 540 eV. HSE06, DD-PBE0 and HISS are single points at those structures, at 510 eV. DD-PBE0 has 1/ε∞ = 0.254 of exact exchange, by the film's calculated ε∞, and HISS is a double range-separated hybrid. An even number of electrons was relaxed without spin, and then tested for a lower magnetic state in r²SCAN, but in the hybrids only at saddles with a narrow gap. \"HSE06, relaxed\" is no single point, but has each structure converged again in HSE06. At each charge DFT relaxed starting structures about the site, and for a full shell that stayed there a learned potential proposed more. The lowest form at the site was taken, which needn't be the lowest in the cell. Where hops were searched, it then settled, step by step, into any lower minimum that it reaches with its electrons kept, either over less than 0.2 eV or, if that minimum is no hop away, by a way no higher than its lowest hop. Values are for the settled form unless they say otherwise. A vacancy lies at that O site of the perfect film which is left over when all O are matched to those by the least movement, so it can move while trapped electrons stay on some of the same metals. An ionised one often settles at another site, and its main level then includes that move. Annealing, which wasn't done, would let an ionised one find lower sites and the glass close up further about it, and so raise its levels. Where no other start held two electrons, some moved metals or an O by 1 to 3 Å to make room for them, and how fast such a form arises is unknown. A formation energy has the Fermi level at the conduction edge, counts O from ½O₂ and H from ½H₂ at rest, and has Kumagai and Oba's correction for a charge's images. A level (q/q′) is the Fermi level at which those charges tie. Levels are counted from the same method's conduction edge in the perfect cell, with its atoms at rest, so a negative one is in the gap and a positive one in the band. That edge is at Γ, from a 2×2×2 mesh. Electrons that spread over more than a quarter of the atoms are the band's, and give no value. Atoms' shares and charges, lengths and harmonic wavenumbers are r²SCAN's. A free energy adds the ideal gas and three modes for each atom that comes or goes, and no other change in the film's vibrations or edges. To see whether the glass itself had relaxed, each full shell's form was undone, with any missing O put back in the best of up to 25 holes. A form one hop away wasn't, and may include such a gain. It's the end of one of the lowest few hops, and others may end lower. A metal counts as bonded to O and to H within 2.65 and 2.45 Å for In, 2.35 and 2.2 Å for Ga and 2.6 and 2.35 Å for Sn. A bond to O is broken or made if it passes that by 0.15 Å on both sides. Coordinates are in Å from the O, the vacant site, the H or the middle of two H.", "film's_making": "The film is modelled by 6 cubic and periodic cells of 155 atoms, with no surface and no hydrogen of their own. They're fully oxidised (In at +3, Ga at +3, Sn at +4), so no cation dopes them, and they have no carriers. A learned potential cooled each from a melt, at 30 K/ps from 1,900 to 700 K, at no pressure. Its cations began mixed at random, and cells so small can't show whether they would separate. r²SCAN relaxed the cells to zero pressure, though a cube keeps a shear stress, mostly of 1 to 2 GPa, and aged them: it put a vacancy (neutral, and +2) or a proton at each O, or a hydride beside each metal atom, relaxed, undid that and relaxed again, and kept forms that were over 0.04 eV lower with no O–O or metal–metal bond. A wider search can still find lower ones. A sputtered or ALD film isn't made so, and its structure may differ.", "known_errors": "A random sample of defects was repeated, across some tens of amorphous oxides of In or Sn with various other cations. At the same structures, 34 r²SCAN levels differed in VASP by 0.03 eV, and 70 formation energies by 0.05 (root mean squares; 2 and 4% of the gap). From each method's conduction edge, 136 levels lay on average 0.53 eV higher in r²SCAN than in the RPA with G₀W₀'s edge, and 0.38 higher in HSE06 (20 and 14% of G₀W₀'s gap). DD-PBE0's and HISS's differed from the RPA's by 2 and 4% of it (root mean squares), though their gaps are 19 and 23% wider. None of those was a one-electron level, or that of a hydroxyl's own search. The following tests are of the same methods in amorphous In–Ga–Zn oxides, and not in this film. At 34 sites r²SCAN's search was repeated with twice the effort and another seed. Of their 60 forms, 49 kept their energy within 0.05 eV. Seven came out lower, by up to 0.4 eV (about 30% of r²SCAN's gap), and four higher, by up to 0.75. Forms in five compositions were relaxed again in cells eight times as large, in r²SCAN at the lower cutoff and with no new search. Some bare vacancies then gave their electrons to the band, and fell by 0.4 to 1.5 eV (30% of r²SCAN's gap or more), so the small cell can hold forms that a film wouldn't. They were all three neutral ones whose filled level lay within 0.3 eV of the conduction edge, three of 13 from there to 0.7, and seven of nine at +1 within 0.6, but none of 13 deeper forms. With electrons kept at the defect, 39 levels moved by 0.05 eV (root mean square; 4% of that gap), and 81 formation energies by 0.06, but 20 others, in which more than five atoms move over 0.5 Å, by 0.18 (15%). Where the ionised vacancy barely stays at its site, how far it settles depends on the search. ", "lab_check": "Nothing that this method gives for defects in this film has been checked against measurements. Against six measured amorphous oxides with Sn or Mg, HSE06's gaps were on average 31% too narrow, and HISS's and DD-PBE0's 12 and 15% off (root mean squares). What follows is of the same method in oxides of In, Ga and Zn alone. We found no measured thermodynamic level or formation energy of this defect in an amorphous film, so those and their trends with composition are unchecked. In crystalline ZnO, each method makes the vacancy deep, with no stable +1 charge, as is observed. Its filled level's depth there was 32% (1.0 eV) less than its absorption peak's energy in HSE06, which misses our bar of 0.8 eV, and 9 to 11% less in DD-PBE0 and HISS. With no bar set, 53 neutral vacancies' filled levels in amorphous InGaZnO₄ were compared with the mean optical depths of states in two sorts of transistor, which were put down to vacancies only by comparison with DFT. On average HSE06's were 17 and 31% too shallow, DD-PBE0's 36 and 13% too deep, and HISS's within 15%. HSE06's gap of amorphous InGaZnO₄ is 21% under measured ones, and DD-PBE0's and HISS's are 8 to 9% over.", "cell": {"atoms": "In40 Ga10 Sn10 O95", "side_Å": 12.67, "film's_density_g/cm³": 6.61}, "site": "cell 4, site 120 (InGa2), an O that was chosen at random, apart from its cell's others", "that_O_in_the_perfect_film": {"its_metals_(and_how_many_O_each_has)": "Ga at 1.87 Å (4 O), Ga at 1.89 Å (5 O), In at 2.13 Å (5 O)", "Bader_charge_e": -1.32, "electron's_potential_energy_over_the_mean_at_O_eV": -0.52, "atoms_within_3.5_Å_xyz": "O 0.00 0.00 0.00; Ga 1.39 0.47 1.16; Ga -0.52 -0.72 -1.66; In -1.85 -0.25 1.02; O -2.17 -1.57 -0.70; O 1.04 2.31 1.12; O 0.14 -2.44 -1.62; O -1.67 1.82 1.60; O 0.66 0.23 2.86; O -1.57 0.55 -2.51; O 0.93 0.45 -2.85; In -0.78 3.04 0.12; O 2.78 -1.35 -1.18; O 3.18 0.21 1.15"}, "cell's_gap_eV": {"r²SCAN": 1.07, "HSE06": 2.01, "DD-PBE0": 2.74, "HISS": 2.92, "HSE06, relaxed": 2.08}, "calculated_static_permittivity_in_the_correction": 15.8, "charges": [{"charge": "+2", "starting_structures": "28, of which 7 went to another place or bonding", "film's_change": {"furthest_move": "O by 0.94 Å", "move_over_0.5_Å": "2 O, 2 Ga and 1 In", "bonds_broken": "2 In–O", "bonds_made": "1 In–O and 2 Ga–O"}, "atoms_within_3.5_Å_xyz": "In -1.88 -0.39 1.01; Ga -0.51 -0.93 -2.36; O 1.08 2.15 1.06; O -2.04 -1.56 -0.74; O -1.65 1.66 1.48; Ga 1.94 0.69 1.86; O 0.46 0.12 2.75; O -1.52 0.62 -2.32; O 0.93 0.51 -2.84; O 0.17 -2.53 -1.73; In -0.81 2.98 0.10; O 2.77 -1.28 -1.23", "formation_energy_eV": {"r²SCAN": 3.78, "HSE06": 3.74, "DD-PBE0": 4.4, "HISS": 4.76, "HSE06, relaxed": 3.76}, "of_which_the_images'_correction_in_r²SCAN_eV": 0.35, "a_lower_form_one_hop_away": {"hop": "the vacancy moves", "barrier_in_r²SCAN_eV": 0.92, "formation_energy_eV": {"r²SCAN": 2.78, "HSE06": 2.85, "DD-PBE0": 3.51, "HISS": 3.88, "HSE06, relaxed": 2.89}}}, {"charge": "+1", "starting_structures": "7, of which 4 gave electrons to the conduction band", "trapped_electrons": {"of_the_highest_filled_level": "In with 4 O has 23% (and gains 0.36 e), Ga with 3 O has 11% (and gains 0.23 e)", "closest_of_those_metals": "In–Ga at 3.50 Å, against 3.33 in the perfect film"}, "film's_change": {"furthest_move": "Ga by 0.69 Å", "move_over_0.5_Å": "1 Ga, 1 In and 1 O", "bonds_broken": "2 In–O", "bonds_made": "1 In–O and 1 Ga–O"}, "trapped_electrons'_Kohn–Sham_level_eV": {"r²SCAN": -0.27, "HSE06": -0.64, "DD-PBE0": -1.3, "HISS": -1.06}, "formation_energy_eV": {"r²SCAN": 4.38, "HSE06": 4.35, "DD-PBE0": 4.71, "HISS": 5.22}, "of_which_the_images'_correction_in_r²SCAN_eV": 0.1}, {"charge": "0", "starting_structures": "34", "trapped_electrons": {"of_the_highest_filled_level": "In with 3 O has 22% (and gains 0.69 e), Ga with 3 O has 16% (and gains 0.50 e)", "closest_of_those_metals": "In–Ga at 2.60 Å, against 3.04 in the perfect film"}, "film's_change": {"furthest_move": "Ga by 0.97 Å", "move_over_0.5_Å": "2 Ga and 3 O", "bonds_broken": "2 In–O", "bonds_made": "1 In–O and 1 Ga–O"}, "atoms_within_3.5_Å_xyz": "Ga -0.91 -0.82 -1.31; In -1.55 -0.12 1.11; O 1.12 2.20 1.19; O 0.08 -2.41 -1.51; Ga 1.95 0.71 1.95; O 0.46 0.19 2.85; O -1.44 0.49 -2.53; O -1.61 1.94 1.70; In -0.79 3.05 0.15; O 2.70 -1.28 -1.22; O -2.42 -1.91 -1.11; O 1.11 0.73 -3.02", "trapped_electrons'_Kohn–Sham_level_eV": {"r²SCAN": -0.83, "HSE06": -1.43, "DD-PBE0": -2.13, "HISS": -2.04, "HSE06, relaxed": -1.5}, "formation_energy_eV": {"r²SCAN": 4.08, "HSE06": 3.73, "DD-PBE0": 3.74, "HISS": 3.92, "HSE06, relaxed": 3.7}, "a_lower_form_one_hop_away": {"hop": "the vacancy moves", "barrier_in_r²SCAN_eV": 2.26, "formation_energy_eV": {"r²SCAN": 3.82, "HSE06": 3.51, "DD-PBE0": 3.54, "HISS": 3.87, "HSE06, relaxed": 3.5}}}], "level_(+2/0)_from_the_conduction_edge_eV": {"r²SCAN": 0.15, "HSE06": -0.01, "DD-PBE0": -0.33, "HISS": -0.42, "HSE06, relaxed": -0.03}, "that_level_with_the_lower_forms_one_hop_away_eV": {"r²SCAN": 0.52, "HSE06": 0.33, "DD-PBE0": 0.01, "HISS": 0.0, "HSE06, relaxed": 0.3}, "stable_charge_at_the_conduction_edge,_before_any_hop": {"r²SCAN": "+2", "HSE06": "0", "DD-PBE0": "0", "HISS": "0", "HSE06, relaxed": "0"}, "those_methods_agree_on_it": false, "levels_with_every_charge_at_the_chosen_site_eV": {"(+2/+1)": {"r²SCAN": 0.6, "HSE06": 0.61, "DD-PBE0": 0.3, "HISS": 0.46}, "(+1/0)": {"r²SCAN": -0.3, "HSE06": -0.62, "DD-PBE0": -0.96, "HISS": -1.3}}, "correlation_energy_U_there,_the_second_electron's_level_less_the_first's_eV": {"r²SCAN": -0.9, "HSE06": -1.23, "DD-PBE0": -1.27, "HISS": -1.76}, "notes": ["At charge +1, in r²SCAN, the highest filled level lies over the conduction edge or within 0.6 eV of it, so in a larger cell the band may take its electrons.", "At charge +1, relaxing in HSE06 led to another structure, with a move of 0.9 Å, so that has no value.", "In HSE06, DD-PBE0 and relaxed HSE06, the other charge is the stable one after that hop."], "note_on_the_runs": "A run of rough relaxations has up to four, with the time of all and the steps of the longest.", "run_times": ["rough r²SCAN relaxations of a search, in our DFT code, 38 runs (154 to 155 atoms): 98 to 2,531 s each on 4 vCPUs (AMD EPYC, Intel Xeon).", "relaxations with a learned potential, and not DFT, 2 runs (154 atoms): 8 to 9 s each on one shared H100.", "r²SCAN relaxation and single point, in our DFT code, 4 runs (154 to 155 atoms): 181 to 608 s each on 8 vCPUs (AMD EPYC, Intel Xeon).", "single points in HSE06, DD-PBE0, HISS, with the search for lower states, in our DFT code, 4 runs (154 to 155 atoms): 36 to 111 s each on one H100.", "HSE06 relaxation and single point, in our DFT code, 4 runs (154 to 155 atoms): 25 to 44 s each on one H100.", "the molecule O₂ in each method, in our DFT code (2 atoms): 59 s on one H200.", "r²SCAN force constants by finite differences, in our DFT code (155 atoms): 185 s on 8 vCPUs (AMD EPYC).", "single points in r²SCAN, HSE06, DD-PBE0, HISS, with the search for lower states, in our DFT code (155 atoms): 105 s on one H100.", "single points in HSE06, with the search for lower states, in our DFT code (155 atoms): 33 s on one H100."]}